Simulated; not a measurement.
{"formula": "Ta4Rh2N", "space_group": "Fd-3m", "property": "magnetic ground state among collinear orders", "method": {"name": "r²SCAN", "program": "dft", "known_error": "On metals with no moment on V to Ni or in an f shell in our tests, it told rightly whether a magnet has a net moment or is an antiferromagnet in 4 of 7, gave moments to 7 of 18 that have no magnetic order, and made weak magnets' moments several times too large. Its competing phases and elements may have used any of our builds. Put on one zero, their energies agreed within 0.13 meV per atom in nine of ten, but about one magnetic run in fifty ended in another state."}, "notes": ["The moments are spins alone, and a site's is that within a sphere whose radius is about 0.4 of its atom's shortest bond.", "A label such as Ta1 counts that element's sites, in the structure's order.", "The values with spin–orbit coupling rest on a further run, with no atom moved and the spins started along c. All the others leave it out.", "The polarisation is averaged over about 0.1 eV."], "caution": "Some of these results are doubtful; see the notes after them.", "structure": {"origin_choice": 2, "cell": {"a": 11.842}, "sites": [["Ta", "16c", 0, 0, 0], ["Ta", "48f", 0.4426, 0.125, 0.125], ["Rh", "32e", 0.2126, 0.2126, 0.2126], ["N", "16d", 0.5, 0.5, 0.5]], "relaxed_in": "r²SCAN", "starting_structure": "a calculated one from the Alexandria database"}, "values": {"magnetic_order": "ferromagnetic", "kind_of_order_is_decided_in_this_method": true, "net_moment_μB_per_formula_unit": 1.58, "magnetisation_T": 0.18, "site_moments_μB": {"Ta1": 0.12, "Ta2": 0.13, "Rh": 0.26}, "spin_polarisation_at_fermi_level_percent": 3, "with_spin_orbit": {"sizes_of_spin_moments_μB": {"Rh": 0.21}, "net_spin_moment_μB_per_formula_unit": 1.23}, "without_it_on_the_same_k_points": {"sizes_of_spin_moments_μB": {"Rh": 0.25}, "net_spin_moment_μB_per_formula_unit": 1.48}, "list_of_orders": [{"order": "parallel spins", "energy_meV_per_magnetic_atom": 0}, {"order": "spins opposed in 2/3 of the Rh–Rh pairs at 2.93 Å", "energy_meV_per_magnetic_atom": 4.4}, {"order": "parallel spins (0.2 μB on only half of the Rh)", "energy_meV_per_magnetic_atom": 9.4}, {"order": "no moments", "energy_meV_per_magnetic_atom": 14.9}]}, "ground_state": {"method": "r²SCAN", "program": "dft", "energy_above_hull_meV_per_atom": 17}, "notes_on_the_results": {"notes": ["By their coarse meshes of k-points, the list's energies can be several meV off.", "DFT often gives a metal weak moments that the real one lacks, so this one's may not be real.", "This is the lowest state found from 19 collinear starts. The list's distances and energies, per Rh, are from rougher runs with fewer k-points, on the structure relaxed from parallel spins. With the two compared states relaxed and with the full k-points, the best other state lies 4.4 meV per Rh higher.", "Spin–orbit coupling takes the ground state's density of states at the Fermi level from 0.62 to 0.84 per eV per atom. So large a change may come from a sharp peak, and is then unreliable."]}}